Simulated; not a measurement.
{"formula": "TmPtIn", "space_group": "P-62m", "property": "electron–phonon coupling and superconductivity", "method": {"name": "Harmonic phonons and their coupling to the electrons by linear response in r²SCAN, without spin–orbit coupling, and then the isotropic Eliashberg equations, with an assumed μ* of 0.13, the conventional value (arXiv:cond-mat/9604124), which we take at the phonons' root mean square energy", "program": "our DFT code", "known_error": "In our tests on 39 superconductors it gave 0.3 to 5.5 times the measured transition temperature, and typically 1.3 times, on 20 its λ was typically 1.5 times the value inferred from experiment, and a few metals that hardly superconduct, or don't, got transitions of up to 12 K, but no crystal in those tests has 4f moments."}, "notes": ["The mesh of phonons stands for a supercell 11 Å wide. The electrons' smearing of 0.4 eV, with which the phonons were calculated, can hide a weak charge-density wave. For the sums over the Fermi surface, the phonons and their coupling were interpolated onto a much denser mesh.", "The 4f moments of Tm, which would break the pairs and could remove any transition, are left out. Spin–orbit coupling is left out, which may matter with Pt.", "Our own script gets the gap at 0 K, which is Δ and not 2Δ, from the isotropic transition by Mitrović's fit, the coherence length from that gap, and the penetration depth from λ and the plasma energy, as means over directions for a crystal without defects.", "The remaining notes are on the crystal's structure and ground state.", "Tm is calculated as trivalent, with its 4f electrons held in the core, so their moment and levels are left out. Its PAW file is pslibrary's, regenerated with an added f projector that was set by agreement with VASP.", "The ground state's values with spin–orbit coupling are our DFT code's without it, plus the changes that VASP finds in r²SCAN, since our DFT code can't add it with our PAW files that hold 4f electrons in the core."], "caution": "Some of these results are doubtful; see the notes after them.", "structure": {"cell": {"a": 7.583, "c": 3.786}, "sites": [["Tm", "3f", 0.4051, 0, 0], ["Pt", "1a", 0, 0, 0], ["Pt", "2d", "1/3", "2/3", 0.5], ["In", "3g", 0.7376, 0, 0.5]], "relaxed_in": "r²SCAN", "starting_structure": "a calculated one from the Materials Project"}, "values": {"electron_phonon_coupling_lambda": 0.52, "lambda_by_the_element_that_moves": {"Tm": 0.2, "Pt": 0.19, "In": 0.13}, "three_lowest_branches_share_of_lambda_percent": 24, "most_strongly_coupled_share_of_the_zone_that_gives_half_of_lambda_percent": 42, "superconducting_temperature_without_4f_moments_K": 0.89, "superconducting_temperature_at_other_mu_star_without_4f_moments_K": {"0.10": 1.5, "0.16": 0.48}, "superconducting_temperature_anisotropic_without_4f_moments_K": 0.92, "superconducting_temperature_by_mcmillans_formula_without_4f_moments_K": 1.0, "superconducting_temperature_by_allen_and_dynes_formula_without_4f_moments_K": 1.0, "superconducting_gap_without_4f_moments_meV": 0.14, "london_penetration_depth_without_4f_moments_nm": 60, "coherence_length_without_4f_moments_nm": 440, "sommerfeld_coefficient_with_phonon_enhancement_mJ_per_K2_per_mol_of_formula_units": 7.4, "states_of_both_spins_at_fermi_level_per_eV_per_atom": 0.69, "plasma_energy_eV": 4.0, "root_mean_square_fermi_speed_1e6_m_per_s": 0.44, "coupling_weighted_logarithmic_mean_phonon_energy_meV": 9.9, "coupling_weighted_root_mean_square_phonon_energy_meV": 12, "lambda_times_mean_square_phonon_energy_meV2": 71, "phonon_energy_below_which_half_of_lambda_lies_meV": 11, "highest_phonon_energy_meV": 23}, "ground_state": {"method": "r²SCAN", "program": "our DFT code", "energy_above_hull_meV_per_atom": 0, "magnetic_order_without_4f_moments": "none"}, "notes_on_the_results": {"notes": ["The anisotropic transition temperature is from equations that let the gap vary over the Fermi surface, and follow the density of states away from the Fermi level. At a quarter of that temperature, the middle 90% of the states at the Fermi level have gaps of 0.104 to 0.159 meV, a spread of 40% of their mean. With a transition under 1 K, that spread is unsure, and isn't among the values.", "With an eighth of the points on the mesh for the Fermi surface, λ comes out within 1%, and the transition within 0.1 K. The density of states on the mesh for the Fermi surface is 4% below the converged one, so λ is probably about as much too low. The figure that is given for the states at the Fermi level is the converged one, and not the mesh's. The phonons' own mesh wasn't refined. At q = (0, 0, 0.5) and q = (0.5, 0, 0.5) in the reciprocal axes of the cell that is given, where a distortion would double the primitive cell, the phonons are merely interpolated, so an instability there could be missed.", "The remaining notes are on the crystal's structure and ground state.", "Learned potentials relaxed some other structures of this formula and put them higher, and DFT didn't calculate them, so one may still be lower."]}, "run_times": {"this_property": ["Our DFT code, r²SCAN single point, 2 runs (9 atoms): 9 s (54 k-points) and 23 s (637 k-points) on 4 vCPUs (AMD EPYC).", "Our DFT code, r²SCAN relaxation (9 atoms, 250 k-points, 6 steps): 34 s on 4 vCPUs (AMD EPYC).", "Our DFT code, r²SCAN relaxation (9 atoms, 637 k-points, 5 steps): 18 s on 16 vCPUs (AMD EPYC).", "Our DFT code, r²SCAN DFPT electron–phonon coupling with its ground state, Boltzmann resistivity and Eliashberg equations (9 atoms, 324 k-points, 12-point q-mesh, 6,144-point fine k- and q-mesh): 15 min on 60 vCPUs (Intel Xeon).", "Together these used 16 vCPU-hours."]}}